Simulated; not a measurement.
{"formula": "La3Ir2In3", "space_group": "P-62m", "property": "orbital make-up of the electronic states", "method": {"name": "r²SCAN, with Löwdin's projections of the states", "program": "our DFT code", "known_error": "In our tests on 61 crystals, our DFT code and VASP agreed within 0.05 eV on a centre and 1 point on a share nine times in ten, but another choice of orbitals often changes a share by 10 to 60% of itself, and typically moves a centre by 0.1 eV, or by 0.3 for an early metal's d and 0.7 for a metal's p."}, "notes": ["Our DFT code projects the states on free atoms' orbitals, made orthogonal by Löwdin's method, and our own script averages over energy, so counts and shares are approximate.", "A shell's centre is the mean energy of the middle 80% of its filled states, over all its element's atoms, and its marks are the means around their 10% and 90% points. Its count includes its share of the bonds, so a formally empty shell has one too.", "Energies are from the Fermi level, and states are counted down to −12 eV, or −17 for La 5d, In 5s and In 5p. A shell may have gaps between its marks, so its centre is a mean and needn't be a level. Weight in a distant band can pull a mark far out, and the centre too.", "Densities of states are of both spins, and are converged to about 5%, except beside narrow peaks and in dips. Those at the Fermi level are averaged over about 0.1 eV, so beside a steep edge they take in its tail.", "The rest of the states lies in shells that aren't named, such as most elements' outer s, or in no orbital, as between the atoms. Most metals' empty p shells aren't projected on, so their neighbours' counts and shares take in part of that weight.", "The d shell of La is wide enough to take in part of the neighbours' states, so its weight in the filled states and at the Fermi level can be too high.", "The f shell of La is empty in the free atom, so its count is mixed in from other states, and its weight in the filled states and at the Fermi level depends much on the projection.", "These states are calculated without spin–orbit coupling, which would split In 5p and Ir 5d."], "values": {"filled_shells": {"La 5d": {"electrons_per_atom": 2.2, "centre_eV": -2.42, "lower_mark_eV": -5.4, "upper_mark_eV": -0.4}, "La 4f": {"electrons_per_atom": 0.2, "centre_eV": -1.6, "lower_mark_eV": -3.2, "upper_mark_eV": -0.3}, "Ir 5d": {"electrons_per_atom": 8.1, "centre_eV": -2.18, "lower_mark_eV": -3.1, "upper_mark_eV": -1.1}, "In 5s": {"electrons_per_atom": 1.2, "centre_eV": -5.46, "lower_mark_eV": -7.1, "upper_mark_eV": -1.8}, "In 5p": {"electrons_per_atom": 1.9, "centre_eV": -2.26, "lower_mark_eV": -7.2, "upper_mark_eV": -0.3}}, "states_at_the_fermi_level_per_eV_per_atom": 0.72, "mean_states_per_eV_per_atom_in_ranges_from_the_fermi_level": {"−1.5 to 0 eV": 0.66, "−0.3 to 0 eV": 0.6, "0 to 0.3 eV": 0.79, "0 to 1.5 eV": 0.63}, "shares_at_the_fermi_level_percent": {"In 5p": 37, "La 5d": 32, "Ir 5d": 15, "La 4f": 6, "In 5s": 3, "the rest": 8}, "states_at_the_fermi_level_per_eV_per_atom_of_its_element": {"La 5d": 0.61, "La 4f": 0.11, "Ir 5d": 0.44, "In 5s": 0.051, "In 5p": 0.7}}, "structure": {"cell": {"a": 7.711, "c": 4}, "sites": [["La", "3f", 0.419, 0, 0], ["Ir", "2d", "1/3", "2/3", 0.5], ["In", "3g", 0.7644, 0, 0.5]], "relaxed_in": "r²SCAN", "starting_structure": "a calculated one from the Alexandria database"}, "ground_state": {"method": "r²SCAN", "program": "our DFT code", "energy_above_hull_meV_per_atom": 75, "magnetic_order": "none"}, "notes_on_the_results": {"notes": ["Within 1.5 eV of the Fermi level the density of states, per eV and atom and averaged over about 0.1 eV, is highest (1.19) at the lower end of that range. Within 1.5 eV of the Fermi level it is lowest (0.35) at −0.90 eV."]}, "run_times": {"this_property": ["Our DFT code, r²SCAN single point with density of states (8 atoms, 324 k-points, 1,600-point k-mesh for the density of states): 86 s on 4 vCPUs (AMD EPYC)."]}}